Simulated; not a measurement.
{"formula": "DyH2I", "space_group": "R-3m", "property": "effective masses", "method": {"name": "r²SCAN+rVV10 without spin–orbit coupling or phonons, as the bare bands' conductivity masses, averaged over each edge's carriers at 300 K", "program": "Our DFT code and BoltzTraP2 26.3.1", "known_error": "We have no test with 4f electrons in the core, and in our tests against HSE06 with spin–orbit coupling, r²SCAN's mean masses were 8% off for the electrons of 12 semiconductors and 13% off for the holes of nine, which were mostly too light."}, "notes": ["A carrier's mass is the harmonic mean over directions.", "The distance to the next band is the least at one k-point, among the states within 0.1 eV of the edge.", "Spin–orbit coupling on its heavy atoms can change the masses markedly.", "Real 4f levels, which are left out, can lie within the gap, and then take the place of a band edge.", "Coordinates of k are in the reciprocal axes of the conventional cell.", "The remaining notes are on the crystal's structure and ground state.", "Dy is calculated as trivalent, with its 4f electrons held in the core, so their moment and levels are left out. Its PAW file is pslibrary's, regenerated with an added f projector that was set by agreement with VASP.", "The gap in r²SCAN+rVV10 is typically 20 to 30% too narrow, by our tests.", "The ground state's values with spin–orbit coupling are our DFT code's without it, plus the changes that VASP finds in r²SCAN, since our DFT code can't add it with our PAW files that hold 4f electrons in the core."], "values": {"electron_mass_mₑ": 1.2, "electron_masses_by_direction_mₑ": {"in the ab plane": 0.99, "along c": 2.5}, "electron_density_of_states_mass_mₑ": 4.3, "effective_density_of_conduction_states_at_300_K_per_cm3": 2.2e+20, "conduction_bottom_at": "near k = (0.31, 0.33, 1.27)", "distance_to_the_next_conduction_band_eV": 0.56, "hole_mass_mₑ": 0.44, "hole_masses_by_direction_mₑ": {"in the ab plane": 0.3, "along c": 5.4}, "hole_density_of_states_mass_mₑ": 0.64, "effective_density_of_valence_states_at_300_K_per_cm3": 1.3e+19, "valence_top_at": "Γ", "distance_to_the_next_valence_band_eV": 0.94}, "structure": {"cell": {"a": 3.834, "c": 33.013}, "sites": [["Dy", "6c", 0, 0, 0.1191], ["H", "6c", 0, 0, 0.186], ["H", "6c", 0, 0, 0.457], ["I", "6c", 0, 0, 0.2795]], "relaxed_in": "r²SCAN+rVV10", "starting_structure": "a calculated one, made by putting other elements into a structure from the Materials Project or the Crystallography Open Database and relaxing it with the learned potential PET-OMat"}, "ground_state": {"method": "r²SCAN+rVV10", "program": "our DFT code", "energy_above_hull_meV_per_atom": 2, "magnetic_order_without_4f_moments": "none"}, "run_times": {"this_property": ["Our DFT code, r²SCAN+rVV10 single point with band energies, 3 runs (8 atoms, 100 k-points): from 10 s (bands at 46 k-points) to 14 s (bands at 1 k-point) on 4 vCPUs (Intel Xeon), summing to 37 s.", "Our DFT code, r²SCAN+rVV10 single point with band energies, 4 runs (8 atoms, 100 k-points): from 9 s (bands at 255 k-points) to 12 s (bands at 320 k-points) on 16 vCPUs (Intel Xeon), summing to 40 s.", "BoltzTraP2, band interpolation and Boltzmann transport (8 atoms, 3 bands, 568 irreducible k-points): 25 s on 4 vCPUs (AMD EPYC).", "Together these used 15 vCPU-minutes."]}}